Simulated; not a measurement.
{"formula": "ZnRu(NH3)4(NO)(OH)Cl4", "space_group": "Cmc2_1", "property": "electric field gradients and quadrupole couplings", "method": {"name": "r²SCAN+rVV10", "program": "dft", "known_error": "In our tests on 74 crystals, 83 quadrupole couplings of various elements lay typically 10% from the measured ones, and within 25% four times in five, though small ones can be far off."}, "notes": ["The gradients are for atoms at rest. Vzz is the tensor's principal value of largest size. A coupling is the size of eQVzz/h, for the isotope's tabulated quadrupole moment Q (Stone, IAEA, INDC(NDS)-0833, 2021). A site's number counts its element's sites in the structure's order.", "Our tests had no ²H, and no ¹⁴N in a molecule. Where water or a CH₃, NH₃ or NH₄ group turns, a measured coupling is an average, and can be far smaller.", "The remaining notes are on the crystal's structure and ground state.", "In a crystal of molecules, the gap in r²SCAN+rVV10 was typically 35 to 45% narrower than by G₀W₀ in our tests."], "caution": "Some of these results are doubtful; see the notes after them.", "values": {"sites": {"Zn": {"Vzz_1e21_V_per_m2": -2.39, "asymmetry": 0.23, "isotope": "67Zn", "quadrupole_coupling_size_MHz": 7.05, "highest_NQR_line_MHz": 2.09}, "Ru": {"Vzz_1e21_V_per_m2": 6.75, "asymmetry": 0.06, "isotope": "101Ru", "quadrupole_coupling_size_MHz": 75.1, "highest_NQR_line_MHz": 22.5}, "O1": {"Vzz_1e21_V_per_m2": 8.73, "asymmetry": 0.17, "isotope": "17O", "quadrupole_coupling_size_MHz": 5.41, "highest_NQR_line_MHz": 1.61}, "O2": {"Vzz_1e21_V_per_m2": 11.6, "asymmetry": 0.83, "isotope": "17O", "quadrupole_coupling_size_MHz": 7.18, "highest_NQR_line_MHz": 1.95}, "N1": {"Vzz_1e21_V_per_m2": -2.86, "asymmetry": 0.44, "isotope": "14N", "quadrupole_coupling_size_MHz": 1.42, "highest_NQR_line_MHz": 1.22}, "N2": {"Vzz_1e21_V_per_m2": -2.43, "asymmetry": 0.17, "isotope": "14N", "quadrupole_coupling_size_MHz": 1.2, "highest_NQR_line_MHz": 0.952}, "N3": {"Vzz_1e21_V_per_m2": -2.94, "asymmetry": 0.15, "isotope": "14N", "quadrupole_coupling_size_MHz": 1.45, "highest_NQR_line_MHz": 1.14}, "H1": {"Vzz_1e21_V_per_m2": 4.16, "asymmetry": 0.08, "isotope": "2H", "quadrupole_coupling_size_MHz": 0.287, "highest_NQR_line_MHz": 0.221}, "H2": {"Vzz_1e21_V_per_m2": 2.93, "asymmetry": 0.05, "isotope": "2H", "quadrupole_coupling_size_MHz": 0.203, "highest_NQR_line_MHz": 0.155}, "H3": {"Vzz_1e21_V_per_m2": 3.36, "asymmetry": 0.03, "isotope": "2H", "quadrupole_coupling_size_MHz": 0.232, "highest_NQR_line_MHz": 0.176}, "H4": {"Vzz_1e21_V_per_m2": 3.2, "asymmetry": 0.05, "isotope": "2H", "quadrupole_coupling_size_MHz": 0.221, "highest_NQR_line_MHz": 0.168}, "H5": {"Vzz_1e21_V_per_m2": 3.23, "asymmetry": 0.05, "isotope": "2H", "quadrupole_coupling_size_MHz": 0.223, "highest_NQR_line_MHz": 0.17}, "H6": {"Vzz_1e21_V_per_m2": 3.25, "asymmetry": 0.04, "isotope": "2H", "quadrupole_coupling_size_MHz": 0.225, "highest_NQR_line_MHz": 0.171}, "H7": {"Vzz_1e21_V_per_m2": 3.28, "asymmetry": 0.04, "isotope": "2H", "quadrupole_coupling_size_MHz": 0.227, "highest_NQR_line_MHz": 0.172}, "Cl1": {"Vzz_1e21_V_per_m2": 10.2, "asymmetry": 0.17, "Vzz_axis": "towards a neighbouring Zn", "isotope": "35Cl", "quadrupole_coupling_size_MHz": 20.2, "highest_NQR_line_MHz": 10.1}, "Cl2": {"Vzz_1e21_V_per_m2": 8.59, "asymmetry": 0.09, "Vzz_axis": "towards a neighbouring Zn", "isotope": "35Cl", "quadrupole_coupling_size_MHz": 17.0, "highest_NQR_line_MHz": 8.5}, "Cl3": {"Vzz_1e21_V_per_m2": 10.3, "asymmetry": 0.23, "Vzz_axis": "towards a neighbouring Zn", "isotope": "35Cl", "quadrupole_coupling_size_MHz": 20.3, "highest_NQR_line_MHz": 10.2}}}, "structure": {"cell": {"a": 7.823, "b": 16.209, "c": 9.168}, "sites": [["Zn", "4a", 0, 0.1164, -0.0047], ["Ru", "4a", 0, 0.3889, 0.1103], ["O", "4a", 0, 0.262, 0.3307], ["O", "4a", 0, 0.4825, 0.9724], ["N", "4a", 0, 0.3094, 0.2375], ["N", "8b", 0.1907, 0.4539, 0.2236], ["N", "8b", 0.1936, 0.3382, 0.9757], ["H", "4a", 0, 0.465, 0.5232], ["H", "8b", 0.1481, 0.4783, 0.3205], ["H", "8b", 0.1511, 0.3195, 0.8759], ["H", "8b", 0.2134, 0.1185, 0.458], ["H", "8b", 0.2057, 0.0827, 0.7445], ["H", "8b", 0.2497, 0.2878, 0.0225], ["H", "8b", 0.2335, 0.5022, 0.1621], ["Cl", "4a", 0, 0.0215, 0.4475], ["Cl", "4a", 0, 0.1852, 0.7758], ["Cl", "8b", 0.2511, 0.1468, 0.1024]], "relaxed_in": "r²SCAN+rVV10", "starting_structure": "a calculated one from the Materials Project"}, "ground_state": {"method": "r²SCAN+rVV10", "program": "dft", "energy_above_hull_meV_per_atom": 45, "magnetic_order": "none"}, "notes_on_the_results": {"notes": ["By Löwdin's projections, Cl1's p orbital along the axis of Vzz holds 1.81 electrons, and the two across it 1.94 each on average; Cl2's p orbital along the axis of Vzz holds 1.83 electrons, and the two across it 1.93 each on average; Cl3's p orbital along the axis of Vzz holds 1.81 electrons, and the two across it 1.94 each on average. These counts move charge from anions to cations, so they compare only between sites with like neighbours, and to about 0.03 electron. In our tests an imbalance of under 0.2 electron followed the gradient poorly.", "Where the asymmetry is near 1, Vzz's sign and axis say little."]}, "run_times": {"this_property": ["r²SCAN+rVV10 single point with electric field gradients (52 atoms, 72 k-points): 39 s on 16 vCPUs (Intel Xeon).", "r²SCAN+rVV10 single point (52 atoms, 72 k-points): 29 s on 16 vCPUs (AMD EPYC).", "Together these used 18 vCPU-minutes."]}}